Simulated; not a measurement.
{"formula": "Gd2CBr", "space_group": "P6_3/mmc", "property": "Mössbauer parameters", "of": {"nucleus": "155Gd"}, "method": {"name": "r²SCAN", "program": "dft", "known_error": "In our tests its isomer shifts missed 17 measured ones by 0.02 mm/s on average, of a range of 0.7."}, "notes": ["The parameters are for atoms at rest. Velocities are for the γ ray of 86.5 keV. The coupling is eQVzz, for the ground level's tabulated quadrupole moment Q of +1270 mb (Stone, IAEA, INDC(NDS)-0833, 2021).", "The isomer shift is against a source in SmPd₃, from the density at the nucleus by a straight line that is fitted to the measured shifts of 17 sites. Thirteen of those sites are in closely related silicides, and none is in an oxide. In our tests on three metals, Vzz was 0.4 to 1.6 times the measured one.", "Spin–orbit coupling is left out, which can move the gradients at and beside Gd. In our tests it moved some heavy elements' by next to nothing, and Bi's in Bi₂Se₃ by over half.", "The gradients are those of the magnetic state, whose order, uneven filling of the orbitals or slight distortion can give a site a gradient or an asymmetry that the structure's symmetry forbids.", "The remaining notes are on the crystal's structure and ground state.", "r²SCAN can choose the wrong magnetic order in a metal."], "structure": {"cell": {"a": 3.733, "c": 14.295}, "sites": [["Gd", "4f", "1/3", "2/3", 0.5899], ["C", "2a", 0, 0, 0], ["Br", "2c", "1/3", "2/3", 0.25]], "relaxed_in": "r²SCAN", "starting_structure": "a calculated one from the Materials Project"}, "values": {"sites": {"Gd": {"isomer_shift_mm_per_s": 0.39, "quadrupole_coupling_mm_per_s": 4.47, "Vzz_1e21_V_per_m2": 10.2, "asymmetry": 0, "Vzz_axis": "along c"}}}, "ground_state": {"method": "r²SCAN", "program": "dft", "energy_above_hull_meV_per_atom": 0, "magnetic_order": "ferromagnetic"}, "notes_on_the_results": {"notes": ["No hyperfine field is given, since in our tests at Eu and Gd its contact part was 3 to 8 times the whole measured field."]}, "run_times": {"this_property": ["r²SCAN single point with electric field gradients, 2 runs (8 atoms, spin-polarised): 29 s (1,445 k-points) and 57 s (2,904 k-points) on 16 vCPUs (AMD EPYC)."]}}